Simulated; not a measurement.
{"formula": "Y2Ni3PtGe4", "space_group": "P-4m2", "property": "orbital make-up of the electronic states", "method": {"name": "r²SCAN, with Löwdin's projections of the states", "program": "our DFT code", "known_error": "In our tests on 61 crystals, our DFT code and VASP agreed within 0.05 eV on a centre and 1 point on a share nine times in ten, but another choice of orbitals often changes a share by 10 to 60% of itself, and typically moves a centre by 0.1 eV, or by 0.3 for an early metal's d and 0.7 for a metal's p."}, "notes": ["Our DFT code projects the states on free atoms' orbitals, made orthogonal by Löwdin's method, and our own script averages over energy, so counts and shares are approximate.", "A shell's centre is the mean energy of the middle 80% of its filled states, over all its element's atoms, and its marks are the means around their 10% and 90% points. Its count includes its share of the bonds, so a formally empty shell has one too.", "Energies are from the Fermi level, and states are counted down to −12 eV, or −17 for Y 4d, Ge 4s and Ge 4p. A shell may have gaps between its marks, so its centre is a mean and needn't be a level. Weight in a distant band can pull a mark far out, and the centre too.", "Densities of states are of both spins, and are converged to about 5%, except beside narrow peaks and in dips. Those at the Fermi level are averaged over about 0.1 eV, so beside a steep edge they take in its tail.", "The rest of the states lies in shells that aren't named, such as most elements' outer s, or in no orbital, as between the atoms. Most metals' empty p shells aren't projected on, so their neighbours' counts and shares take in part of that weight.", "The d shell of Y is wide enough to take in part of the neighbours' states, so its weight in the filled states and at the Fermi level can be too high.", "These states are calculated without spin–orbit coupling, which would split Pt 5d.", "The remaining notes are on the crystal's structure and ground state.", "r²SCAN can give a metal moments that are too large, or that the real one lacks, and can choose the wrong order."], "caution": "The crystal's structure or ground state is in some doubt; see the notes after the results.", "values": {"filled_shells": {"Y 4d": {"electrons_per_atom": 2.2, "centre_eV": -2.88, "lower_mark_eV": -8.4, "upper_mark_eV": -0.4}, "Ni 3d": {"electrons_per_atom": 8.9, "centre_eV": -2.37, "lower_mark_eV": -3.9, "upper_mark_eV": -1.2}, "Pt 5d": {"electrons_per_atom": 9.0, "centre_eV": -4.16, "lower_mark_eV": -5.9, "upper_mark_eV": -1.9}, "Ge 4s": {"electrons_per_atom": 1.4, "centre_eV": -9.42, "lower_mark_eV": -11.4, "upper_mark_eV": -4.3}, "Ge 4p": {"electrons_per_atom": 3.0, "centre_eV": -3.79, "lower_mark_eV": -6.9, "upper_mark_eV": -0.9}}, "states_at_the_fermi_level_per_eV_per_atom": 0.42, "mean_states_per_eV_per_atom_in_ranges_from_the_fermi_level": {"−1.5 to 0 eV": 0.59, "−0.3 to 0 eV": 0.41, "0 to 0.3 eV": 0.48, "0 to 1.5 eV": 0.38}, "shares_at_the_fermi_level_percent": {"Ni 3d": 33, "Ge 4p": 25, "Y 4d": 24, "Pt 5d": 8, "Ge 4s": 4, "the rest": 6}, "states_at_the_fermi_level_per_eV_per_atom_of_its_element": {"Y 4d": 0.5, "Ni 3d": 0.47, "Pt 5d": 0.34, "Ge 4s": 0.04, "Ge 4p": 0.26}}, "structure": {"cell": {"a": 4.068, "c": 9.845}, "sites": [["Y", "2g", 0, 0.5, 0.2558], ["Ni", "1a", 0, 0, 0], ["Ni", "2g", 0, 0.5, 0.6206], ["Pt", "1b", 0.5, 0.5, 0], ["Ge", "1c", 0.5, 0.5, 0.5], ["Ge", "1d", 0, 0, 0.5], ["Ge", "2g", 0, 0.5, 0.855]], "relaxed_in": "r²SCAN", "starting_structure": "a calculated one from the Alexandria database"}, "ground_state": {"method": "r²SCAN", "program": "our DFT code", "energy_above_hull_meV_per_atom": 3, "magnetic_order": "ferromagnetic", "kind_of_order_is_decided_in_this_method": false}, "notes_on_the_results": {"notes": ["Within 1.5 eV of the Fermi level the density of states, per eV and atom and averaged over about 0.1 eV, is highest (0.87) at the lower end of that range. Within 1.5 eV of the Fermi level it is lowest (0.25) at the upper end of that range.", "The remaining notes are on the crystal's structure and ground state.", "The magnetic order is undecided, since the lowest states are too close to rank with confidence."]}, "run_times": {"this_property": ["Our DFT code, r²SCAN single point with density of states, 2 runs (10 atoms, 1,792-point k-mesh for the density of states, spin-polarised): 85 s (324 k-points) and 2.1 min (1,014 k-points) on 16 vCPUs (AMD EPYC)."]}}